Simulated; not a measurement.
{"formula": "Zr2CoAu", "space_group": "Amm2", "property": "plasma frequency and Fermi velocity", "method": {"name": "r²SCAN", "program": "The DFT code and BoltzTraP2 26.3.1", "known_error": "In our tests on 28 metals, its plasma frequencies missed the measured ones by 13% in the median and were mostly too high, most of all in the magnets Fe and FeSn, at 1.7 and 2.6 times the measured."}, "notes": ["BoltzTraP2 interpolated the bands from 258 irreducible k-points. The sums over the Fermi surface are at 300 K, without spin–orbit coupling. The plasma frequency is Drude's, unscreened. All electrons are taken to have one mean free path λ, which isn't calculated. Correlations that make electrons heavier are left out.", "These are the figures of the magnetic order that is given, and can change much with that order.", "The remaining notes are on the crystal's structure and ground state.", "r²SCAN puts the magnetic metals Cr, Fe and Co too low in energy beside many of their compounds, so one that has been made can seem unstable, most of all where that element is among its competing phases.", "r²SCAN can give a metal moments that are too large, or that the real one lacks, and can choose the wrong order."], "values": {"plasma_frequency_eV": 2.52, "rms_fermi_velocity_1e5_m_per_s": 3.41, "resistivity_times_mean_free_path_1e-16_ohm_m2": 28.1, "lowest_plasma_frequency_eV": 2.11, "highest_plasma_frequency_eV": 2.89, "resistivity_times_mean_free_path_along_best_axis_1e-16_ohm_m2": 22.7, "resistivity_times_mean_free_path_along_worst_axis_1e-16_ohm_m2": 39.4}, "structure": {"cell": {"a": 4.27, "b": 3.362, "c": 10.347}, "sites": [["Zr", "2a", 0, 0, 0], ["Zr", "2b", 0.5, 0, 0.2918], ["Co", "2a", 0, 0, 0.7438], ["Au", "2b", 0.5, 0, 0.5686]], "relaxed_in": "r²SCAN", "starting_structure": "a calculated one from the Alexandria database"}, "ground_state": {"method": "r²SCAN", "program": "dft", "energy_above_hull_meV_per_atom": 66, "magnetic_order": "antiferromagnetic"}, "notes_on_the_results": {"notes": ["The plasma frequency is 2.89 eV along b, 2.50 along c and 2.11 along a, with a root mean square of 2.52. On their own k-mesh, these sums have 0.39 states per eV and atom at the Fermi level.", "The resistivity times λ is 22.7 × 10⁻¹⁶ Ω m² along b, 26.7 along c and 39.4 along a, with a harmonic mean of 28.1."]}, "run_times": {"this_property": ["r²SCAN single point with band energies, 3 runs (8 atoms, 1,500 k-points, spin-polarised): from 57 s (bands at 114 k-points) to 68 s (bands at 320 k-points) on 16 vCPUs (AMD EPYC), summing to 3.1 min.", "BoltzTraP2, band interpolation and Boltzmann transport, 2 runs (8 atoms, 12 bands): 4 s (114 irreducible k-points) and 5 s (258 irreducible k-points) on 4 vCPUs (Intel Xeon).", "Together these used 51 vCPU-minutes."]}}